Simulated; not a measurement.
{"formula": "Ag2ZrS3", "space_group": "C2/m", "property": "effective masses", "method": {"name": "r²SCAN without spin–orbit coupling or phonons, as the bare bands' conductivity masses, averaged over each edge's carriers at 300 K", "program": "The DFT code and BoltzTraP2 26.3.1", "known_error": "In our tests against HSE06 with spin–orbit coupling, r²SCAN's mean masses were 8% off for the electrons of 12 semiconductors and 13% off for the holes of nine, which were mostly too light."}, "notes": ["A carrier's mass is the harmonic mean over directions.", "The distance to the next band is the least at one k-point, among the states within 0.1 eV of the edge.", "Coordinates of k are in the reciprocal axes of the conventional cell.", "The remaining notes are on the crystal's structure and ground state.", "r²SCAN puts Cu's and Ag's filled d levels too high, so such a compound's gap is typically 0.6 to 1.1 eV too narrow, and can close."], "structure": {"cell": {"a": 19.239, "b": 3.828, "c": 7.066, "beta": 90.96}, "sites": [["Ag", "4i", 0.0228, 0, 0.3092], ["Ag", "4i", 0.3088, 0, 0.0269], ["Zr", "4i", 0.3458, 0, 0.5637], ["S", "4i", 0.1054, 0, 0.6354], ["S", "4i", 0.2364, 0, 0.3055], ["S", "4i", 0.4174, 0, 0.8519]], "relaxed_in": "r²SCAN", "starting_structure": "a calculated one from the Open Quantum Materials Database"}, "values": {"electron_mass_mₑ": 1.6, "electron_masses_by_direction_mₑ": {"along b": 0.82, "at 2° from a": 2.2, "at 2° from the normal to the ab plane": 5.5}, "electron_density_of_states_mass_mₑ": 2.1, "effective_density_of_conduction_states_at_300_K_per_cm3": 7.6e+19, "conduction_bottom_at": "zone-boundary point k = (0, 0, 0.5)", "distance_to_the_next_conduction_band_eV": 0.24, "hole_mass_mₑ": 1.8, "hole_masses_by_direction_mₑ": {"along b": 0.85, "at 17° from [10−1]": 2.2, "at 32° from [101]": 13}, "hole_density_of_states_mass_mₑ": 4.0, "effective_density_of_valence_states_at_300_K_per_cm3": 2e+20, "valence_top_at": "zone-boundary point k = (1, 0, 0)", "distance_to_the_next_valence_band_eV": 0.01}, "ground_state": {"method": "r²SCAN", "program": "dft", "energy_above_hull_meV_per_atom": 29, "magnetic_order": "none"}, "notes_on_the_results": {"notes": ["The valence band comes within 0.02 eV of its top at the zone-boundary point k = (0, 0, 0.5) too."]}, "run_times": {"this_property": ["r²SCAN single point with band energies, 5 runs (12 atoms, 36 k-points): from 8 s (bands at 64 k-points) to 17 s (bands at 320 k-points) on 16 vCPUs (AMD EPYC), summing to 61 s.", "BoltzTraP2, band interpolation and Boltzmann transport (12 atoms, 6 bands, 555 irreducible k-points): 9 s on 4 vCPUs (AMD EPYC).", "Together these used 17 vCPU-minutes."]}}